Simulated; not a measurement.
{"formula": "MnSnO3", "space_group": "R-3c", "property": "Bader charges", "method": {"name": "r²SCAN+U (U = 1.7 eV on Mn), with Bader's analysis of the density", "program": "our DFT code", "known_error": "In our tests on over 100 crystals, our DFT code's and VASP's mean charges of an element differed by 0.01 e in the median, and by about 0.3 e at most, in perchlorates, where our DFT code's match a calculation with all the electrons."}, "notes": ["A Bader charge is not an oxidation state: in a salt it's usually smaller, and in an alloy it also counts how the atoms share the space.", "Our own script averages the atoms' charges, and gives any maximum of the density on a bond between two like atoms of a non-metal or metalloid to those atoms.", "The values leave out spin–orbit coupling.", "The remaining notes are on the crystal's structure and ground state.", "In our tests on oxides of divalent Mn or Ni, the gap in r²SCAN with a U was mostly too narrow, by up to 1.8 eV.", "r²SCAN+U can choose the wrong magnetic order, or give one to a crystal that really has none."], "caution": "The crystal's structure or ground state is in some doubt; see the notes after the results.", "structure": {"cell": {"a": 5.443, "c": 13.819}, "sites": [["Mn", "6a", 0, 0, 0.25], ["Sn", "6b", 0, 0, 0], ["O", "18e", 0.3757, 0, 0.25]], "relaxed_in": "r²SCAN+U (U = 1.7 eV on Mn)", "starting_structure": "a calculated one from the Open Quantum Materials Database"}, "values": {"mean_charges_e": {"Mn": 1.51, "Sn": 2.6, "O": -1.37}, "mean_basin_volumes_Å3": {"Mn": 11.1, "Sn": 9.6, "O": 12.8}}, "ground_state": {"method": "r²SCAN+U", "program": "our DFT code", "energy_above_hull_meV_per_atom": 51, "magnetic_order": "antiferromagnetic"}, "notes_on_the_results": {"notes": ["The remaining notes are on the crystal's structure and ground state.", "Another structure of this formula, a measured one (COD 1004021) in space group R-3, lies 49 meV per atom below the crystal."]}, "run_times": {"this_property": ["Our DFT code, r²SCAN+U single point with Bader charges (20 atoms, 200 k-points, spin-polarised): 27 s on 16 vCPUs (Intel Xeon)."]}}